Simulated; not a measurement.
{"material": "Ru on InAlP₂(001)", "family": "semiconductors under one contact", "design": {"semiconductor": "InAlP2", "face": "(001)", "contact": "Ru"}, "name": "Ru on InAlP₂(001)", "semiconductor": "InAlP2", "semiconductor_face": "(001)", "contact": "Ru", "contact_structure": "hcp", "contact_space_group": "P6_3/mmc", "spin": "none, so any magnetic order is left out", "terminating_element": null, "segregated_element": null, "method": "Periodic cells of alternating semiconductor and contact, each with two interfaces and its own orientation of the contact, which takes the strain. The learned potential PET-MAD chose each cell's endings and arrangement. Our DFT code then relaxed all but the semiconductor's middle in r²SCAN (PAW, 480 eV). A barrier joins r²SCAN's Fermi level to the bulk's HSE06 band edges through the electrostatic potential in that middle, with spin–orbit coupling in the valence edge. It and the interface energy are means of the cell's two interfaces. The interface energy is against the bulk semiconductor and the strained contact, whose strain energy is the learned potential's, at the chemical potentials given, which are in the middle of any range that is left free, and against the pure element for any added atoms. That with no reservoir has each cell at the potentials that favour it least, of those that the two crystals allow with the difference between the two mixed elements held as given. A relaxation has settled once its forces are under 0.12 eV/Å and the next step promises under 0.03 eV, or once they are under 0.35 eV/Å and two steps have gained under 0.03 eV.", "check_against_measurements": {"summary": "The calculated electron barriers were compared with 84 published values, for cleanly laid metals and a few silicides on 16 semiconductors, and their difference between two semiconductors under one contact was 0.42 eV off (root mean square), or 0.38 eV without two partly finished cases. Diamond, SiC, GaN and ZnO were then set aside, as their barriers had been 0.6 to 1.2 eV off in separate checks of changing the contact, and on the other eleven it was 0.30 eV off, against 0.58 eV for predicting none, with barriers that were 0.16 eV too low on average, and nearly 0.4 eV on ZnS, ZnTe and CdTe. The difference between two contacts on one III–V crystal was worse than predicting none, and so was that between two nitrides or other such compounds on Si or Ge. On Ge, counting a later comparison, six of the seven contacts that were calculated under 0.35 eV measure 0.49 to 0.60. The ordered alloys, InAs, GaSb, AlSb, AlP, BP, BAs, BeTe, CdSe, the polar faces of CdS, compound contacts on any of these but Si and Ge, hole barriers, interface energies and the effect of changing the face are unchecked.", "properties": {"electron barrier": {"bar": "missed, with an error in a change of 0.42 eV, against a bar of 0.40 and 1.50 for predicting no change, once two partly finished cases are counted", "least_change_taken_as_resolved": "0.45 eV"}}, "failed": {"a barrier's change between two contacts on one III–V crystal": "an error in a change of 0.22 eV, against a bar of 0.40 and 0.17 for predicting no change", "a barrier's change between two nitrides or other such compounds on Si or Ge": "an error in a change of 0.36 eV, against a bar of 0.40 and 0.26 for predicting no change"}}, "notes": ["every interface is clean and at 0 K; the search lets the outer 3 to 4 Å of each crystal mix, which for a reactive metal can take up most or all of the contact, as that may be only 11 Å thick", "the search is short and can miss the lowest arrangement, and the barriers have no image lowering or band bending", "the k-mesh is shifted to leave out the zone's centre, so states at a band's very edge aren't sampled; a negative barrier means that the Fermi level lies in the band, and its size is rough", "VASP supplied the band edges' small steps from the k-mesh to the true extrema, and the spin–orbit shift", "the two mixed elements' chemical potentials differ as the energies of formation of InP and AlP do, or as nearly as the contact allows", "InAlP₂ is an ordered crystal, which stands for the alloy with equal parts"], "caution": "Some of these results are doubtful; see the notes after them.", "electron_barrier_eV": 1.29, "hole_barrier_eV": 0.94, "hse06_band_gap_eV": 2.23, "interface_energy_J_per_m2": 0.82, "interface_energy_with_no_reservoir_J_per_m2": 1.05, "values_are": "means over the cells", "cells_without_a_result": 0, "barrier_standard_error_eV": 0.12, "barrier_standard_error_is": "from the difference between a cell's two interfaces", "chemical_potentials_against_the_elements_eV": {"In": -0.36, "Al": -1.1, "P": -0.36, "Ru": 0.0}, "cells": [{"contact_face": "(10-10)", "contact_strains_percent": [4.9, -0.2], "area_angstrom2": 48.3, "formula": "Al12In12P29Ru45", "electron_barrier_eV": 1.28, "hole_barrier_eV": 0.95, "interface_energy_J_per_m2": 0.73, "rough_electron_barriers_at_the_semiconductors_upper_and_lower_faces_from_the_field_in_its_middle_eV": [1.13, 1.42], "k_mesh": [6, 4, 1], "largest_force_eV_per_angstrom": 0.069, "relaxation_settled": true, "thickest_mixed_layer_angstrom": 1.0, "contact_atoms": 45, "contact_atoms_over_3.6_angstrom_from_the_semiconductors": 24, "structure_from_the_learned_potential": {"lattice_angstrom": [[4.012, 4.012, 0.0], [-8.024, 4.012, 0.0], [3.949, 0.472, 37.151]], "species": ["Ru", "Ru", "Ru", "Ru", "Ru", "Ru", "Ru", "Ru", "P", "Ru", "Ru", "P", "P", "Ru", "P", "Ru", "In", "In", "In", "P", "P", "P", "Al", "Al", "Al", "P", "P", "P", "In", "In", "In", "P", "P", "P", "Al", "Al", "Al", "P", "P", "P", "In", "In", "In", "P", "P", "P", "Al", "Al", "Al", "P", "P", "P", "In", "In", "In", "P", "P", "P", "Al", "Al", "Ru", "Al", "P", "P", "P", "P", "Ru", "Ru", "Ru", "Ru", "Ru", "Ru", "Ru", "Ru", "Ru", "Ru", "Ru", "Ru", "Ru", "Ru", "Ru", "Ru", "Ru", "Ru", "Ru", "Ru", "Ru", "Ru", "Ru", "Ru", "Ru", "Ru", "Ru", "Ru", "Ru", "Ru", "Ru", "Ru"], "cartesian_positions_angstrom": [[-6.274, 5.717, -15.06], [-4.316, 7.657, -14.979], [-3.269, 2.687, -14.863], [-1.296, 4.716, -14.85], [1.219, 4.202, -14.261], [-5.834, 3.332, -14.072], [-3.846, 5.17, -14.055], [-0.764, 2.085, -14.046], [0.133, 0.218, -12.758], [-0.211, 5.729, -12.561], [-6.142, 5.627, -12.489], [-2.496, 5.938, -12.27], [0.171, 3.378, -12.234], [-2.156, 3.626, -12.167], [-4.526, 3.999, -12.095], [2.141, 4.455, -11.798], [2.075, 2.576, -9.863], [-2.046, 2.124, -9.795], [-2.017, 5.316, -9.797], [0.063, 2.064, -8.307], [-3.998, 5.996, -8.317], [-0.056, 5.997, -8.264], [-7.964, 4.037, -7.046], [-4.079, 4.012, -6.992], [0.017, 4.006, -6.948], [-6.034, 4.016, -5.668], [2.057, 4.014, -5.706], [-2.033, 4.005, -5.702], [-2.006, 6.018, -4.14], [-6.018, 6.018, -4.14], [-2.006, 2.006, -4.14], [0.0, 6.018, -2.588], [-4.012, 6.018, -2.588], [0.0, 2.006, -2.588], [-4.012, 4.012, -1.294], [0.0, 0.0, -1.294], [0.0, 4.012, -1.294], [-6.018, 4.012, 0.0], [2.006, 4.012, 0.0], [-2.006, 4.012, 0.0], [-2.006, 6.018, 1.552], [-6.018, 6.018, 1.552], [-2.006, 2.006, 1.552], [0.0, 6.018, 3.104], [-4.012, 6.018, 3.104], [0.0, 2.006, 3.104], [-4.012, 4.012, 4.398], [0.0, 0.0, 4.398], [0.0, 4.012, 4.398], [-6.033, 4.024, 5.701], [2.013, 3.976, 5.726], [-1.998, 4.018, 5.666], [-1.985, 2.024, 7.215], [-2.058, 6.009, 7.232], [-6.018, 5.984, 7.334], [-4.016, 2.073, 8.693], [-3.998, 5.88, 8.844], [-0.038, 2.107, 8.865], [0.297, 4.154, 9.958], [-4.091, 3.896, 10.199], [-3.99, 6.338, 11.096], [0.142, 1.295, 11.092], [2.203, 3.583, 11.302], [-6.171, 3.746, 11.437], [-2.766, 2.692, 11.883], [-0.93, 4.654, 11.93], [-4.315, 4.269, 12.922], [0.636, 3.147, 12.991], [-1.389, 1.154, 12.992], [-2.361, 6.096, 13.089], [-6.851, 4.654, 13.716], [0.16, 5.702, 13.768], [-4.854, 6.673, 13.75], [-1.872, 3.623, 13.819], [-0.348, 2.132, 15.333], [-3.388, 5.128, 15.347], [1.645, 4.157, 15.331], [-5.332, 3.172, 15.327], [-5.887, 5.653, 16.03], [-0.85, 4.661, 16.102], [-3.851, 7.666, 16.007], [-2.854, 2.639, 16.118], [0.658, 3.15, 17.634], [-2.361, 6.174, 17.612], [-1.34, 1.127, 17.628], [-4.377, 4.158, 17.623], [-4.867, 6.655, 18.361], [0.159, 5.664, 18.39], [-6.875, 4.667, 18.388], [-1.849, 3.638, 18.395], [1.657, 4.16, 19.942], [-5.384, 3.147, 19.911], [-0.344, 2.145, 20.0], [-3.365, 5.136, 19.936], [-3.916, 7.646, 20.679], [-2.851, 2.623, 20.686], [-5.844, 5.696, 20.666], [-0.821, 4.652, 20.663]]}, "structure_relaxed_in_r2scan": {"lattice_angstrom": [[4.012, 4.012, 0.0], [-8.024, 4.012, 0.0], [3.925, 0.472, 37.126]], "species": ["Ru", "Ru", "Ru", "Ru", "Ru", "Ru", "Ru", "Ru", "P", "Ru", "Ru", "P", "P", "Ru", "P", "Ru", "In", "In", "In", "P", "P", "P", "Al", "Al", "Al", "P", "P", "P", "In", "In", "In", "P", "P", "P", "Al", "Al", "Al", "P", "P", "P", "In", "In", "In", "P", "P", "P", "Al", "Al", "Al", "P", "P", "P", "In", "In", "In", "P", "P", "P", "Al", "Al", "Ru", "Al", "P", "P", "P", "P", "Ru", "Ru", "Ru", "Ru", "Ru", "Ru", "Ru", "Ru", "Ru", "Ru", "Ru", "Ru", "Ru", "Ru", "Ru", "Ru", "Ru", "Ru", "Ru", "Ru", "Ru", "Ru", "Ru", "Ru", "Ru", "Ru", "Ru", "Ru", "Ru", "Ru", "Ru", "Ru"], "cartesian_positions_angstrom": [[-6.238, 5.696, -15.054], [-4.294, 7.632, -14.964], [-3.261, 2.641, -14.818], [-1.258, 4.705, -14.821], [1.235, 4.127, -14.232], [-5.813, 3.302, -14.083], [-3.79, 5.132, -14.052], [-0.694, 2.072, -14.057], [0.11, 0.191, -12.768], [-0.2, 5.741, -12.535], [-6.195, 5.651, -12.51], [-2.502, 5.942, -12.274], [0.19, 3.398, -12.227], [-2.139, 3.613, -12.209], [-4.532, 4.018, -12.1], [2.141, 4.473, -11.769], [2.074, 2.589, -9.842], [-2.051, 2.166, -9.775], [-2.029, 5.319, -9.787], [0.061, 2.047, -8.303], [-4.006, 5.999, -8.313], [-0.073, 6.0, -8.263], [-7.977, 4.03, -7.033], [-4.09, 4.012, -6.99], [0.01, 4.001, -6.953], [-6.04, 4.016, -5.664], [2.044, 4.014, -5.702], [-2.041, 4.007, -5.706], [-2.006, 6.018, -4.14], [-6.018, 6.018, -4.14], [-2.006, 2.006, -4.14], [0.0, 6.018, -2.588], [-4.012, 6.018, -2.588], [0.0, 2.006, -2.588], [-4.012, 4.012, -1.294], [0.0, 0.0, -1.294], [0.0, 4.012, -1.294], [-6.018, 4.012, 0.0], [2.006, 4.012, 0.0], [-2.006, 4.012, 0.0], [-2.006, 6.018, 1.552], [-6.018, 6.018, 1.552], [-2.006, 2.006, 1.552], [0.0, 6.018, 3.104], [-4.012, 6.018, 3.104], [0.0, 2.006, 3.104], [-4.012, 4.012, 4.398], [0.0, 0.0, 4.398], [0.0, 4.012, 4.398], [-6.036, 4.043, 5.696], [2.008, 3.999, 5.728], [-2.001, 4.034, 5.674], [-2.002, 2.042, 7.217], [-2.081, 6.038, 7.223], [-6.03, 6.003, 7.325], [-4.044, 2.112, 8.691], [-4.023, 5.879, 8.838], [-0.049, 2.114, 8.872], [0.284, 4.182, 9.903], [-4.086, 3.931, 10.186], [-3.986, 6.354, 11.123], [0.189, 1.331, 11.096], [2.176, 3.595, 11.27], [-6.167, 3.728, 11.52], [-2.744, 2.642, 11.886], [-0.9, 4.648, 11.943], [-4.262, 4.283, 12.896], [0.683, 3.108, 12.99], [-1.336, 1.098, 13.012], [-2.368, 6.059, 13.131], [-6.801, 4.649, 13.717], [0.185, 5.681, 13.739], [-4.864, 6.627, 13.783], [-1.836, 3.59, 13.795], [-0.335, 2.119, 15.339], [-3.387, 5.069, 15.334], [1.634, 4.137, 15.341], [-5.3, 3.159, 15.32], [-5.876, 5.636, 16.044], [-0.844, 4.635, 16.099], [-3.843, 7.639, 16.001], [-2.837, 2.614, 16.111], [0.666, 3.119, 17.639], [-2.351, 6.147, 17.614], [-1.319, 1.117, 17.622], [-4.354, 4.141, 17.618], [-4.856, 6.64, 18.361], [0.177, 5.641, 18.375], [-6.861, 4.634, 18.372], [-1.839, 3.622, 18.385], [1.682, 4.154, 19.947], [-5.358, 3.126, 19.893], [-0.348, 2.11, 19.976], [-3.349, 5.128, 19.924], [-3.892, 7.633, 20.67], [-2.842, 2.605, 20.682], [-5.853, 5.681, 20.679], [-0.809, 4.632, 20.653]]}}, {"contact_face": "(0001)", "contact_strains_percent": [2.8, -1.1], "area_angstrom2": 96.6, "formula": "Al24In24P55Ru103", "electron_barrier_eV": 1.24, "hole_barrier_eV": 0.99, "interface_energy_J_per_m2": 0.9, "rough_electron_barriers_at_the_semiconductors_upper_and_lower_faces_from_the_field_in_its_middle_eV": [0.92, 1.56], "k_mesh": [4, 2, 1], "largest_force_eV_per_angstrom": 0.09, "relaxation_settled": true, "thickest_mixed_layer_angstrom": 0.7, "contact_atoms": 103, "contact_atoms_over_3.6_angstrom_from_the_semiconductors": 62, "structure_from_the_learned_potential": {"lattice_angstrom": [[-8.024, 0.0, 0.0], [-4.012, -12.035, 0.0], [-1.809, -2.892, 38.376]], "species": ["Ru", "Ru", "Ru", "Ru", "Ru", "Ru", "Ru", "Ru", "Ru", "Ru", "Ru", "Ru", "Ru", "Ru", "Ru", "P", "P", "P", "P", "Ru", "Ru", "Ru", "Ru", "Ru", "Ru", "Ru", "Ru", "Ru", "Ru", "Ru", "Ru", "P", "P", "In", "In", "In", "In", "In", "In", "P", "P", "P", "P", "P", "P", "Al", "Al", "Al", "Al", "Al", "Al", "P", "P", "P", "P", "P", "P", "In", "In", "In", "In", "In", "In", "P", "P", "P", "P", "P", "P", "Al", "Al", "Al", "Al", "Al", "Al", "P", "P", "P", "P", "P", "P", "In", "In", "In", "In", "In", "In", "P", "P", "P", "P", "P", "P", "Al", "Al", "Al", "Al", "Al", "Al", "P", "P", "P", "P", "P", "P", "In", "In", "In", "In", "In", "In", "P", "P", "P", "P", "P", "P", "Al", "Al", "Al", "Al", "Ru", "Al", "Al", "P", "P", "P", "P", "P", "P", "P", "Ru", "Ru", "Ru", "Ru", "Ru", "Ru", "Ru", "Ru", "Ru", "Ru", "Ru", "Ru", "Ru", "Ru", "Ru", "Ru", "Ru", "Ru", "Ru", "Ru", "Ru", "Ru", "Ru", "Ru", "Ru", "Ru", "Ru", "Ru", "Ru", "Ru", "Ru", "Ru", "Ru", "Ru", "Ru", "Ru", "Ru", "Ru", "Ru", "Ru", "Ru", "Ru", "Ru", "Ru", "Ru", "Ru", "Ru", "Ru", "Ru", "Ru", "Ru", "Ru", "Ru", "Ru", "Ru", "Ru", "Ru", "Ru", "Ru", "Ru", "Ru", "Ru", "Ru", "Ru", "Ru", "Ru", "Ru", "Ru", "Ru", "Ru", "Ru", "Ru", "Ru", "Ru", "Ru"], "cartesian_positions_angstrom": [[-6.065, -11.619, -14.632], [-3.4, -1.99, -14.612], [-0.707, -1.996, -14.588], [-8.769, -6.79, -14.56], [-8.742, -11.594, -14.544], [-6.056, -6.894, -14.519], [-2.067, -4.317, -14.527], [-11.419, -11.593, -14.534], [-3.346, -6.749, -14.522], [-7.389, -4.391, -14.516], [-4.769, -9.221, -14.494], [-7.355, -9.218, -14.495], [-10.078, -9.234, -14.503], [-4.717, -4.397, -14.493], [-6.083, -1.934, -14.505], [-3.785, -0.584, -12.606], [-0.306, -0.609, -12.584], [-7.796, -7.184, -12.503], [-4.28, -7.221, -12.49], [-8.752, -5.067, -12.446], [-8.686, -9.972, -12.433], [-3.436, -9.967, -12.427], [-7.392, -2.849, -12.445], [-4.799, -2.745, -12.428], [-6.125, -5.359, -12.36], [-2.054, -2.236, -12.347], [-10.053, -7.709, -12.308], [-6.064, -0.239, -12.294], [-3.378, -5.061, -12.248], [-6.049, -8.498, -12.071], [-6.049, -11.367, -11.938], [-1.84, -3.901, -10.843], [-4.974, -4.256, -10.738], [-10.036, -10.065, -9.994], [-5.944, -1.582, -9.928], [-10.118, -6.534, -9.867], [-6.108, -6.687, -9.826], [-2.009, -1.204, -9.798], [-6.025, -9.901, -9.72], [-7.981, -1.924, -8.373], [-8.088, -6.094, -8.324], [-3.987, -1.884, -8.287], [-4.064, -6.136, -8.278], [-3.941, -10.023, -8.249], [-8.1, -10.009, -8.24], [-8.035, -3.996, -7.114], [-4.016, -4.008, -7.1], [-7.967, 0.001, -6.979], [-8.063, -8.021, -6.949], [-8.021, -11.996, -6.935], [-4.002, -8.055, -6.924], [-10.037, -8.024, -5.636], [-2.008, -4.012, -5.751], [-6.036, -8.036, -5.674], [-6.027, -4.008, -5.756], [-10.013, -12.032, -5.645], [-5.981, -12.028, -5.686], [-10.03, -10.03, -4.14], [-2.006, -6.018, -4.14], [-6.018, -10.03, -4.14], [-6.018, -6.018, -4.14], [-6.018, -2.006, -4.14], [-2.006, -2.006, -4.14], [-8.024, -10.03, -2.588], [-8.024, -6.018, -2.588], [-4.012, -10.03, -2.588], [-4.012, -6.018, -2.588], [-4.012, -2.006, -2.588], [-8.024, -2.006, -2.588], [-8.024, -8.024, -1.294], [-8.024, -4.012, -1.294], [-4.012, -8.024, -1.294], [-4.012, -4.012, -1.294], [-8.024, -12.035, -1.294], [0.0, 0.0, -1.294], [-10.03, -8.024, 0.0], [-2.006, -4.012, 0.0], [-6.018, -8.024, 0.0], [-6.018, -4.012, 0.0], [-10.03, -12.035, 0.0], [-6.018, -12.035, 0.0], [-10.03, -10.03, 1.552], [-2.006, -6.018, 1.552], [-6.018, -10.03, 1.552], [-6.018, -6.018, 1.552], [-6.018, -2.006, 1.552], [-2.006, -2.006, 1.552], [-8.024, -10.03, 3.104], [-8.024, -6.018, 3.104], [-4.012, -10.03, 3.104], [-4.012, -6.018, 3.104], [-4.012, -2.006, 3.104], [-8.024, -2.006, 3.104], [-8.024, -8.024, 4.398], [-8.024, -4.012, 4.398], [-4.012, -8.024, 4.398], [-4.012, -4.012, 4.398], [-8.024, -12.035, 4.398], [0.0, 0.0, 4.398], [-10.062, -8.008, 5.708], [-2.001, -4.021, 5.733], [-6.0, -7.967, 5.672], [-5.987, -4.01, 5.722], [-10.032, -12.068, 5.686], [-6.03, -12.106, 5.674], [-6.161, -10.032, 7.089], [-10.258, -10.054, 7.2], [-5.764, -6.006, 7.301], [-5.95, -2.006, 7.291], [-2.081, -6.023, 7.316], [-1.915, -2.02, 7.319], [-7.916, -5.998, 8.579], [-8.191, -10.047, 8.618], [-4.253, -10.103, 8.686], [-3.933, -2.169, 8.855], [-7.918, -1.855, 8.909], [-3.919, -5.893, 9.188], [-8.008, -8.004, 9.767], [-3.873, -0.043, 9.782], [-7.863, -3.998, 9.835], [-3.897, -3.827, 10.687], [-4.66, -10.028, 10.853], [-7.842, -0.541, 11.011], [-4.01, -7.404, 11.067], [-6.443, -8.634, 11.363], [-6.21, -12.009, 11.416], [-1.53, -4.105, 11.421], [-6.21, -4.298, 11.449], [-9.33, -7.223, 11.52], [-5.35, -0.188, 11.556], [-10.586, -9.719, 11.576], [-7.871, -3.31, 12.986], [-6.486, -10.421, 13.04], [-9.238, -5.637, 13.116], [-3.842, -0.905, 13.174], [-9.201, -10.545, 13.187], [-5.2, -8.088, 13.196], [-7.872, -8.118, 13.186], [-10.578, -8.069, 13.217], [-5.179, -3.293, 13.242], [-3.887, -5.679, 13.25], [-6.505, -5.698, 13.234], [-1.171, -0.934, 13.251], [-2.565, -3.296, 13.269], [-6.587, -0.941, 13.262], [-3.869, -10.586, 13.352], [-7.884, -4.857, 15.251], [-7.863, -9.712, 15.305], [-5.202, -4.877, 15.316], [-2.52, -4.895, 15.322], [-1.18, -2.498, 15.316], [-5.179, -0.078, 15.334], [-6.547, -7.319, 15.326], [-6.55, -2.499, 15.322], [-2.534, -0.051, 15.336], [-3.863, -7.267, 15.35], [-5.211, -9.686, 15.343], [-3.868, -2.433, 15.36], [-10.528, -9.691, 15.366], [-7.881, -0.119, 15.373], [-9.214, -7.296, 15.373], [-3.866, -5.697, 17.467], [-6.546, -5.7, 17.439], [-5.201, -8.106, 17.462], [-9.2, -5.694, 17.441], [-7.876, -8.125, 17.468], [-6.536, -10.513, 17.466], [-10.553, -8.105, 17.47], [-9.204, -10.521, 17.473], [-3.858, -0.868, 17.474], [-3.862, -10.505, 17.474], [-6.525, -0.898, 17.465], [-5.205, -3.294, 17.464], [-1.203, -0.898, 17.461], [-7.876, -3.301, 17.448], [-2.523, -3.298, 17.454], [-3.864, -7.294, 19.588], [-6.541, -7.296, 19.586], [-5.201, -9.691, 19.6], [-9.206, -7.299, 19.593], [-7.87, -9.708, 19.61], [-2.525, -0.066, 19.605], [-10.543, -9.696, 19.603], [-5.196, -0.07, 19.601], [-3.86, -2.477, 19.58], [-7.874, -0.073, 19.577], [-6.539, -2.474, 19.582], [-5.208, -4.889, 19.576], [-1.188, -2.476, 19.579], [-7.872, -4.877, 19.578], [-2.519, -4.885, 19.572], [-3.859, -5.703, 21.684], [-6.563, -5.714, 21.705], [-5.201, -8.08, 21.727], [-9.195, -5.704, 21.687], [-7.867, -8.121, 21.744], [-6.52, -10.523, 21.756], [-10.553, -8.081, 21.723], [-9.211, -10.53, 21.755], [-3.861, -0.886, 21.745], [-3.866, -10.543, 21.706], [-6.539, -0.873, 21.711], [-5.215, -3.29, 21.709], [-1.184, -0.878, 21.71], [-7.878, -3.282, 21.705], [-2.511, -3.296, 21.711]]}, "structure_relaxed_in_r2scan": {"lattice_angstrom": [[-8.024, 0.0, 0.0], [-4.012, -12.035, 0.0], [-1.806, -2.87, 38.353]], "species": ["Ru", "Ru", "Ru", "Ru", "Ru", "Ru", "Ru", "Ru", "Ru", "Ru", "Ru", "Ru", "Ru", "Ru", "Ru", "P", "P", "P", "P", "Ru", "Ru", "Ru", "Ru", "Ru", "Ru", "Ru", "Ru", "Ru", "Ru", "Ru", "Ru", "P", "P", "In", "In", "In", "In", "In", "In", "P", "P", "P", "P", "P", "P", "Al", "Al", "Al", "Al", "Al", "Al", "P", "P", "P", "P", "P", "P", "In", "In", "In", "In", "In", "In", "P", "P", "P", "P", "P", "P", "Al", "Al", "Al", "Al", "Al", "Al", "P", "P", "P", "P", "P", "P", "In", "In", "In", "In", "In", "In", "P", "P", "P", "P", "P", "P", "Al", "Al", "Al", "Al", "Al", "Al", "P", "P", "P", "P", "P", "P", "In", "In", "In", "In", "In", "In", "P", "P", "P", "P", "P", "P", "Al", "Al", "Al", "Al", "Ru", "Al", "Al", "P", "P", "P", "P", "P", "P", "P", "Ru", "Ru", "Ru", "Ru", "Ru", "Ru", "Ru", "Ru", "Ru", "Ru", "Ru", "Ru", "Ru", "Ru", "Ru", "Ru", "Ru", "Ru", "Ru", "Ru", "Ru", "Ru", "Ru", "Ru", "Ru", "Ru", "Ru", "Ru", "Ru", "Ru", "Ru", "Ru", "Ru", "Ru", "Ru", "Ru", "Ru", "Ru", "Ru", "Ru", "Ru", "Ru", "Ru", "Ru", "Ru", "Ru", "Ru", "Ru", "Ru", "Ru", "Ru", "Ru", "Ru", "Ru", "Ru", "Ru", "Ru", "Ru", "Ru", "Ru", "Ru", "Ru", "Ru", "Ru", "Ru", "Ru", "Ru", "Ru", "Ru", "Ru", "Ru", "Ru", "Ru", "Ru", "Ru"], "cartesian_positions_angstrom": [[-6.076, -11.646, -14.59], [-3.399, -1.994, -14.59], [-0.729, -2.017, -14.58], [-8.772, -6.846, -14.553], [-8.756, -11.608, -14.556], [-6.048, -6.887, -14.472], [-2.023, -4.357, -14.525], [-11.423, -11.622, -14.554], [-3.354, -6.778, -14.535], [-7.387, -4.415, -14.475], [-4.777, -9.247, -14.496], [-7.338, -9.234, -14.493], [-10.088, -9.255, -14.486], [-4.682, -4.39, -14.51], [-6.104, -1.975, -14.53], [-3.805, -0.48, -12.576], [-0.334, -0.6, -12.591], [-7.893, -7.525, -12.52], [-4.348, -7.151, -12.513], [-8.606, -5.323, -12.429], [-8.687, -10.023, -12.406], [-3.459, -10.044, -12.421], [-7.466, -2.915, -12.373], [-4.818, -2.808, -12.434], [-5.997, -5.199, -12.366], [-2.109, -2.153, -12.348], [-10.152, -7.764, -12.32], [-6.09, -0.33, -12.321], [-3.286, -5.056, -12.26], [-6.012, -8.559, -12.055], [-6.03, -11.298, -11.946], [-1.486, -3.826, -10.982], [-4.798, -4.223, -10.664], [-10.053, -10.081, -10.012], [-6.009, -1.656, -9.939], [-10.117, -6.41, -9.902], [-6.099, -6.678, -9.865], [-2.037, -1.179, -9.777], [-6.024, -9.875, -9.675], [-8.022, -1.921, -8.348], [-8.077, -6.084, -8.344], [-4.022, -1.886, -8.3], [-4.067, -6.129, -8.283], [-3.926, -10.029, -8.248], [-8.126, -10.013, -8.254], [-8.047, -4.001, -7.096], [-4.024, -4.005, -7.09], [-7.977, 0.003, -6.96], [-8.065, -8.019, -6.963], [-8.038, -12.0, -6.939], [-3.996, -8.055, -6.926], [-10.032, -8.02, -5.638], [-2.02, -4.014, -5.744], [-6.038, -8.036, -5.682], [-6.034, -4.007, -5.75], [-10.02, -12.03, -5.64], [-5.999, -12.025, -5.685], [-10.03, -10.03, -4.14], [-2.006, -6.018, -4.14], [-6.018, -10.03, -4.14], [-6.018, -6.018, -4.14], [-6.018, -2.006, -4.14], [-2.006, -2.006, -4.14], [-8.024, -10.03, -2.588], [-8.024, -6.018, -2.588], [-4.012, -10.03, -2.588], [-4.012, -6.018, -2.588], [-4.012, -2.006, -2.588], [-8.024, -2.006, -2.588], [-8.024, -8.024, -1.294], [-8.024, -4.012, -1.294], [-4.012, -8.024, -1.294], [-4.012, -4.012, -1.294], [-8.024, -12.035, -1.294], [0.0, 0.0, -1.294], [-10.03, -8.024, 0.0], [-2.006, -4.012, 0.0], [-6.018, -8.024, 0.0], [-6.018, -4.012, 0.0], [-10.03, -12.035, 0.0], [-6.018, -12.035, 0.0], [-10.03, -10.03, 1.552], [-2.006, -6.018, 1.552], [-6.018, -10.03, 1.552], [-6.018, -6.018, 1.552], [-6.018, -2.006, 1.552], [-2.006, -2.006, 1.552], [-8.024, -10.03, 3.104], [-8.024, -6.018, 3.104], [-4.012, -10.03, 3.104], [-4.012, -6.018, 3.104], [-4.012, -2.006, 3.104], [-8.024, -2.006, 3.104], [-8.024, -8.024, 4.398], [-8.024, -4.012, 4.398], [-4.012, -8.024, 4.398], [-4.012, -4.012, 4.398], [-8.024, -12.035, 4.398], [0.0, 0.0, 4.398], [-10.063, -8.002, 5.714], [-2.001, -4.012, 5.733], [-5.997, -7.97, 5.682], [-5.991, -4.002, 5.722], [-10.035, -12.064, 5.696], [-6.032, -12.108, 5.674], [-6.139, -10.045, 7.093], [-10.261, -10.047, 7.201], [-5.763, -5.996, 7.291], [-5.945, -2.005, 7.299], [-2.087, -6.011, 7.312], [-1.924, -2.02, 7.322], [-7.915, -5.987, 8.578], [-8.177, -10.015, 8.607], [-4.251, -10.053, 8.707], [-3.933, -2.156, 8.871], [-7.925, -1.848, 8.917], [-3.927, -5.845, 9.158], [-8.023, -7.982, 9.765], [-3.885, -0.011, 9.74], [-7.874, -3.994, 9.818], [-3.901, -3.85, 10.706], [-4.634, -9.917, 10.894], [-7.885, -0.492, 11.006], [-4.017, -7.287, 11.088], [-6.504, -8.654, 11.412], [-6.284, -12.025, 11.459], [-1.498, -4.083, 11.474], [-6.249, -4.276, 11.483], [-9.287, -7.239, 11.595], [-5.304, -0.185, 11.572], [-10.549, -9.711, 11.599], [-7.862, -3.322, 13.126], [-6.485, -10.412, 13.064], [-9.223, -5.63, 13.157], [-3.83, -0.931, 13.181], [-9.169, -10.556, 13.206], [-5.208, -8.077, 13.22], [-7.86, -8.119, 13.244], [-10.585, -8.097, 13.238], [-5.175, -3.312, 13.278], [-3.876, -5.718, 13.257], [-6.488, -5.683, 13.279], [-1.166, -0.939, 13.238], [-2.554, -3.29, 13.311], [-6.592, -0.941, 13.234], [-3.862, -10.578, 13.338], [-7.868, -4.88, 15.296], [-7.852, -9.716, 15.317], [-5.18, -4.886, 15.348], [-2.529, -4.898, 15.351], [-1.184, -2.483, 15.346], [-5.177, -0.068, 15.34], [-6.545, -7.307, 15.365], [-6.532, -2.49, 15.334], [-2.527, -0.057, 15.353], [-3.857, -7.262, 15.362], [-5.184, -9.697, 15.363], [-3.866, -2.435, 15.387], [-10.518, -9.706, 15.378], [-7.874, -0.107, 15.353], [-9.214, -7.294, 15.404], [-3.861, -5.702, 17.478], [-6.532, -5.716, 17.455], [-5.191, -8.112, 17.455], [-9.203, -5.704, 17.443], [-7.868, -8.127, 17.471], [-6.535, -10.526, 17.46], [-10.544, -8.118, 17.464], [-9.197, -10.525, 17.49], [-3.858, -0.882, 17.456], [-3.847, -10.534, 17.489], [-6.525, -0.9, 17.438], [-5.197, -3.309, 17.468], [-1.19, -0.898, 17.438], [-7.869, -3.304, 17.43], [-2.526, -3.307, 17.456], [-3.856, -7.285, 19.569], [-6.53, -7.288, 19.589], [-5.202, -9.688, 19.59], [-9.201, -7.294, 19.621], [-7.867, -9.7, 19.608], [-2.522, -0.061, 19.62], [-10.537, -9.687, 19.59], [-5.192, -0.063, 19.618], [-3.864, -2.471, 19.577], [-7.873, -0.077, 19.571], [-6.536, -2.465, 19.587], [-5.2, -4.874, 19.6], [-1.188, -2.468, 19.58], [-7.877, -4.875, 19.584], [-2.519, -4.882, 19.59], [-3.859, -5.704, 21.706], [-6.56, -5.719, 21.7], [-5.176, -8.086, 21.722], [-9.196, -5.719, 21.693], [-7.858, -8.109, 21.761], [-6.527, -10.518, 21.756], [-10.534, -8.1, 21.721], [-9.203, -10.524, 21.76], [-3.858, -0.889, 21.732], [-3.867, -10.555, 21.71], [-6.542, -0.87, 21.707], [-5.214, -3.288, 21.712], [-1.179, -0.875, 21.711], [-7.878, -3.311, 21.709], [-2.521, -3.292, 21.713]]}}, {"contact_face": "(0001)", "contact_strains_percent": [4.9, 1.0], "area_angstrom2": 80.5, "formula": "Al21In20P46Ru93", "electron_barrier_eV": 1.36, "hole_barrier_eV": 0.88, "interface_energy_J_per_m2": 0.84, "k_mesh": [6, 2, 1], "largest_force_eV_per_angstrom": 0.076, "relaxation_settled": true, "thickest_mixed_layer_angstrom": 0.6, "contact_atoms": 93, "contact_atoms_over_3.6_angstrom_from_the_semiconductors": 61, "structure_from_the_learned_potential": {"lattice_angstrom": [[4.012, 4.012, 0.0], [-12.035, 8.024, 0.0], [6.103, -3.633, 40.162]], "species": ["Ru", "Ru", "Ru", "Ru", "Ru", "Ru", "Ru", "Ru", "Ru", "Ru", "Ru", "Ru", "P", "P", "Ru", "P", "Ru", "Ru", "Ru", "P", "Ru", "Ru", "Ru", "Ru", "Ru", "Al", "P", "In", "In", "In", "In", "In", "P", "P", "P", "P", "P", "Al", "Al", "Al", "Al", "Al", "P", "P", "P", "P", "P", "In", "In", "In", "In", "In", "P", "P", "P", "P", "P", "Al", "Al", "Al", "Al", "Al", "P", "P", "P", "P", "P", "In", "In", "In", "In", "In", "P", "P", "P", "P", "P", "Al", "Al", "Al", "Al", "Al", "P", "P", "P", "P", "P", "In", "In", "In", "In", "In", "P", "P", "P", "P", "P", "Al", "Al", "Al", "Al", "Al", "P", "P", "P", "P", "P", "P", "Ru", "Ru", "Ru", "Ru", "Ru", "Ru", "Ru", "Ru", "Ru", "Ru", "Ru", "Ru", "Ru", "Ru", "Ru", "Ru", "Ru", "Ru", "Ru", "Ru", "Ru", "Ru", "Ru", "Ru", "Ru", "Ru", "Ru", "Ru", "Ru", "Ru", "Ru", "Ru", "Ru", "Ru", "Ru", "Ru", "Ru", "Ru", "Ru", "Ru", "Ru", "Ru", "Ru", "Ru", "Ru", "Ru", "Ru", "Ru", "Ru", "Ru", "Ru", "Ru", "Ru", "Ru", "Ru", "Ru", "Ru", "Ru", "Ru", "Ru", "Ru", "Ru", "Ru", "Ru", "Ru", "Ru", "Ru", "Ru", "Ru", "Ru", "Ru", "Ru"], "cartesian_positions_angstrom": [[-2.45, 7.911, -14.646], [-1.786, 5.222, -14.561], [-9.742, 7.291, -14.535], [-4.388, 5.902, -14.416], [-7.095, 6.659, -14.489], [3.619, 3.994, -14.489], [0.896, 4.39, -14.534], [-7.849, 9.179, -14.478], [-5.08, 8.617, -14.496], [-1.044, 2.615, -14.509], [1.494, 1.815, -14.465], [-3.783, 3.156, -14.341], [-6.837, 10.183, -12.721], [-3.909, 7.881, -12.535], [-6.173, 5.387, -12.467], [-0.137, 5.217, -12.515], [-1.815, 6.746, -12.43], [-1.872, 1.297, -12.403], [0.37, 2.91, -12.375], [-4.204, 4.373, -12.335], [-8.617, 6.318, -12.304], [-9.088, 10.645, -12.344], [-10.773, 8.413, -12.124], [-2.044, 3.959, -12.105], [-6.214, 8.008, -12.092], [-8.427, 8.523, -11.253], [3.399, 4.295, -10.836], [-2.058, 5.778, -9.938], [-6.069, 6.275, -9.931], [-5.853, 9.685, -9.874], [-2.075, 2.481, -9.851], [1.819, 2.1, -9.83], [-7.994, 9.958, -8.369], [-4.044, 6.025, -8.345], [-0.049, 6.025, -8.318], [-7.966, 5.988, -8.222], [-0.079, 2.113, -8.205], [-8.02, 12.023, -7.06], [-4.053, 4.024, -7.033], [-3.978, 7.984, -6.979], [-8.027, 8.016, -6.976], [0.018, 4.093, -6.934], [-10.047, 8.023, -5.707], [-1.995, 8.017, -5.673], [-6.004, 8.018, -5.693], [2.043, 4.014, -5.691], [-2.035, 4.023, -5.702], [-6.018, 10.03, -4.14], [-2.006, 6.018, -4.14], [-6.018, 6.018, -4.14], [2.006, 2.006, -4.14], [-2.006, 2.006, -4.14], [-8.024, 6.018, -2.588], [0.0, 6.018, -2.588], [-4.012, 6.018, -2.588], [-8.024, 10.03, -2.588], [0.0, 2.006, -2.588], [-8.024, 8.024, -1.294], [-4.012, 4.012, -1.294], [-4.012, 8.024, -1.294], [0.0, 0.0, -1.294], [0.0, 4.012, -1.294], [-10.03, 8.024, 0.0], [-2.006, 8.024, 0.0], [-6.018, 8.024, 0.0], [2.006, 4.012, 0.0], [-2.006, 4.012, 0.0], [-6.018, 10.03, 1.552], [-2.006, 6.018, 1.552], [-6.018, 6.018, 1.552], [2.006, 2.006, 1.552], [-2.006, 2.006, 1.552], [-8.024, 6.018, 3.104], [0.0, 6.018, 3.104], [-4.012, 6.018, 3.104], [-8.024, 10.03, 3.104], [0.0, 2.006, 3.104], [-8.024, 8.024, 4.398], [-4.012, 4.012, 4.398], [-4.012, 8.024, 4.398], [0.0, 0.0, 4.398], [0.0, 4.012, 4.398], [-10.013, 7.957, 5.711], [-2.012, 8.097, 5.734], [-6.026, 7.997, 5.756], [2.009, 3.957, 5.62], [-2.013, 4.085, 5.642], [-1.969, 2.007, 7.028], [-9.926, 9.998, 7.209], [-2.069, 6.07, 7.241], [-6.066, 9.987, 7.376], [-6.067, 6.045, 7.442], [0.088, 5.948, 8.587], [-0.023, 2.025, 8.598], [-8.078, 9.952, 8.885], [-3.964, 6.016, 8.938], [-8.097, 5.706, 9.041], [3.868, 4.038, 9.842], [-3.792, 3.866, 9.923], [0.079, 3.984, 9.886], [-4.008, 7.817, 10.689], [-8.528, 6.902, 11.031], [-1.839, 3.955, 11.269], [-10.425, 8.598, 11.294], [-6.62, 8.651, 11.343], [1.975, 3.873, 11.335], [-1.423, 7.064, 11.387], [-5.843, 5.892, 11.43], [-0.263, 0.274, 12.829], [-3.626, 3.6, 12.861], [1.666, 2.213, 12.91], [-5.01, 8.983, 12.943], [-6.44, 4.285, 12.984], [-1.709, 5.494, 12.982], [-7.035, 7.006, 13.032], [-4.309, 6.323, 13.05], [-7.702, 9.666, 13.084], [0.998, 4.941, 13.091], [-1.045, 2.921, 13.141], [-9.72, 7.628, 13.214], [0.156, 1.764, 15.107], [-3.239, 5.124, 15.107], [-2.603, 2.489, 15.12], [2.146, 3.831, 15.131], [-3.915, 7.851, 15.147], [-0.544, 4.502, 15.14], [-1.201, 7.185, 15.124], [-7.306, 11.172, 15.152], [-6.54, 8.548, 15.151], [-9.221, 9.239, 15.163], [-5.881, 5.84, 15.152], [-8.54, 6.443, 15.186], [1.659, 2.297, 17.239], [-7.674, 9.636, 17.27], [-0.344, 0.279, 17.251], [-9.708, 7.621, 17.232], [-6.999, 6.989, 17.244], [-4.333, 6.287, 17.248], [-1.684, 5.631, 17.214], [-5.032, 8.943, 17.274], [-6.356, 4.278, 17.224], [-3.687, 3.612, 17.24], [-1.009, 2.924, 17.223], [1.019, 4.954, 17.243], [-9.244, 9.172, 19.333], [-6.563, 8.509, 19.387], [-7.232, 11.195, 19.362], [-8.566, 6.504, 19.336], [-5.901, 5.828, 19.338], [-3.214, 5.157, 19.345], [-0.55, 4.496, 19.322], [-3.872, 7.843, 19.352], [-1.216, 7.17, 19.343], [-2.543, 2.496, 19.339], [0.122, 1.824, 19.354], [2.139, 3.827, 19.363], [1.681, 2.259, 21.45], [-7.728, 9.636, 21.468], [-0.331, 0.296, 21.484], [-9.674, 7.635, 21.447], [-7.047, 6.936, 21.457], [-4.352, 6.289, 21.437], [-1.661, 5.631, 21.446], [-4.981, 8.979, 21.461], [-6.337, 4.284, 21.461], [-3.688, 3.596, 21.457], [-0.987, 2.966, 21.449], [1.0, 4.955, 21.436], [-9.276, 9.115, 23.617], [-6.569, 8.508, 23.512], [-7.175, 11.189, 23.539], [-8.585, 6.495, 23.575], [-5.89, 5.855, 23.538], [-3.239, 5.165, 23.512], [-0.531, 4.512, 23.546], [-3.865, 7.803, 23.558], [-1.226, 7.159, 23.597], [-2.513, 2.491, 23.543], [0.173, 1.895, 23.571], [2.081, 3.801, 23.563]]}, "structure_relaxed_in_r2scan": {"lattice_angstrom": [[4.012, 4.012, 0.0], [-12.035, 8.024, 0.0], [6.119, -3.612, 40.137]], "species": ["Ru", "Ru", "Ru", "Ru", "Ru", "Ru", "Ru", "Ru", "Ru", "Ru", "Ru", "Ru", "P", "P", "Ru", "P", "Ru", "Ru", "Ru", "P", "Ru", "Ru", "Ru", "Ru", "Ru", "Al", "P", "In", "In", "In", "In", "In", "P", "P", "P", "P", "P", "Al", "Al", "Al", "Al", "Al", "P", "P", "P", "P", "P", "In", "In", "In", "In", "In", "P", "P", "P", "P", "P", "Al", "Al", "Al", "Al", "Al", "P", "P", "P", "P", "P", "In", "In", "In", "In", "In", "P", "P", "P", "P", "P", "Al", "Al", "Al", "Al", "Al", "P", "P", "P", "P", "P", "In", "In", "In", "In", "In", "P", "P", "P", "P", "P", "Al", "Al", "Al", "Al", "Al", "P", "P", "P", "P", "P", "P", "Ru", "Ru", "Ru", "Ru", "Ru", "Ru", "Ru", "Ru", "Ru", "Ru", "Ru", "Ru", "Ru", "Ru", "Ru", "Ru", "Ru", "Ru", "Ru", "Ru", "Ru", "Ru", "Ru", "Ru", "Ru", "Ru", "Ru", "Ru", "Ru", "Ru", "Ru", "Ru", "Ru", "Ru", "Ru", "Ru", "Ru", "Ru", "Ru", "Ru", "Ru", "Ru", "Ru", "Ru", "Ru", "Ru", "Ru", "Ru", "Ru", "Ru", "Ru", "Ru", "Ru", "Ru", "Ru", "Ru", "Ru", "Ru", "Ru", "Ru", "Ru", "Ru", "Ru", "Ru", "Ru", "Ru", "Ru", "Ru", "Ru", "Ru", "Ru", "Ru"], "cartesian_positions_angstrom": [[-2.486, 7.935, -14.611], [-1.831, 5.139, -14.549], [-9.776, 7.29, -14.578], [-4.407, 5.879, -14.431], [-7.122, 6.605, -14.477], [3.63, 3.974, -14.484], [0.878, 4.399, -14.528], [-7.848, 9.144, -14.498], [-5.102, 8.609, -14.504], [-1.014, 2.605, -14.536], [1.457, 1.789, -14.424], [-3.743, 3.224, -14.402], [-6.864, 10.17, -12.75], [-3.905, 7.946, -12.507], [-6.16, 5.374, -12.433], [-0.142, 5.182, -12.48], [-1.823, 6.702, -12.462], [-1.891, 1.339, -12.398], [0.353, 2.882, -12.37], [-4.225, 4.327, -12.301], [-8.658, 6.295, -12.325], [-9.112, 10.641, -12.331], [-10.788, 8.413, -12.134], [-2.047, 3.947, -12.116], [-6.212, 7.954, -12.115], [-8.422, 8.5, -11.319], [3.369, 4.306, -10.845], [-2.071, 5.783, -9.941], [-6.048, 6.252, -9.911], [-5.863, 9.674, -9.879], [-2.049, 2.494, -9.817], [1.864, 2.07, -9.818], [-7.988, 9.973, -8.355], [-4.034, 6.02, -8.333], [-0.053, 6.028, -8.33], [-7.971, 5.982, -8.23], [-0.047, 2.114, -8.203], [-8.013, 12.028, -7.037], [-4.048, 4.017, -7.024], [-3.977, 7.985, -6.974], [-8.022, 8.013, -6.977], [0.025, 4.099, -6.935], [-10.037, 8.025, -5.705], [-1.994, 8.019, -5.673], [-6.005, 8.017, -5.696], [2.043, 4.02, -5.691], [-2.028, 4.022, -5.705], [-6.018, 10.03, -4.14], [-2.006, 6.018, -4.14], [-6.018, 6.018, -4.14], [2.006, 2.006, -4.14], [-2.006, 2.006, -4.14], [-8.024, 6.018, -2.588], [0.0, 6.018, -2.588], [-4.012, 6.018, -2.588], [-8.024, 10.03, -2.588], [0.0, 2.006, -2.588], [-8.024, 8.024, -1.294], [-4.012, 4.012, -1.294], [-4.012, 8.024, -1.294], [0.0, 0.0, -1.294], [0.0, 4.012, -1.294], [-10.03, 8.024, 0.0], [-2.006, 8.024, 0.0], [-6.018, 8.024, 0.0], [2.006, 4.012, 0.0], [-2.006, 4.012, 0.0], [-6.018, 10.03, 1.552], [-2.006, 6.018, 1.552], [-6.018, 6.018, 1.552], [2.006, 2.006, 1.552], [-2.006, 2.006, 1.552], [-8.024, 6.018, 3.104], [0.0, 6.018, 3.104], [-4.012, 6.018, 3.104], [-8.024, 10.03, 3.104], [0.0, 2.006, 3.104], [-8.024, 8.024, 4.398], [-4.012, 4.012, 4.398], [-4.012, 8.024, 4.398], [0.0, 0.0, 4.398], [0.0, 4.012, 4.398], [-10.017, 7.958, 5.715], [-2.007, 8.093, 5.734], [-6.027, 7.996, 5.754], [2.01, 3.958, 5.628], [-2.011, 4.077, 5.648], [-1.962, 2.004, 7.036], [-9.926, 10.0, 7.21], [-2.053, 6.062, 7.23], [-6.069, 9.984, 7.363], [-6.07, 6.042, 7.426], [0.097, 5.92, 8.606], [-0.021, 2.042, 8.622], [-8.075, 9.913, 8.891], [-3.957, 6.016, 8.918], [-8.099, 5.689, 9.036], [3.864, 4.016, 9.785], [-3.814, 3.866, 9.878], [0.088, 3.977, 9.942], [-4.1, 7.789, 10.669], [-8.528, 6.855, 11.027], [-1.879, 3.981, 11.281], [-10.469, 8.626, 11.311], [-6.611, 8.659, 11.328], [2.025, 3.886, 11.352], [-1.37, 7.1, 11.447], [-5.857, 5.919, 11.398], [-0.238, 0.287, 12.892], [-3.603, 3.608, 12.931], [1.676, 2.218, 12.944], [-5.005, 9.001, 12.973], [-6.439, 4.331, 12.989], [-1.705, 5.508, 13.015], [-7.041, 7.02, 13.042], [-4.343, 6.336, 13.068], [-7.676, 9.671, 13.094], [0.984, 4.956, 13.066], [-1.032, 2.93, 13.151], [-9.71, 7.633, 13.204], [0.145, 1.786, 15.118], [-3.236, 5.139, 15.1], [-2.604, 2.486, 15.118], [2.125, 3.85, 15.157], [-3.907, 7.86, 15.141], [-0.542, 4.516, 15.146], [-1.214, 7.189, 15.143], [-7.29, 11.183, 15.154], [-6.553, 8.556, 15.16], [-9.221, 9.252, 15.164], [-5.893, 5.851, 15.155], [-8.545, 6.464, 15.191], [1.67, 2.306, 17.225], [-7.675, 9.637, 17.264], [-0.354, 0.269, 17.229], [-9.702, 7.632, 17.224], [-7.004, 6.99, 17.219], [-4.337, 6.289, 17.258], [-1.683, 5.631, 17.199], [-5.033, 8.953, 17.259], [-6.354, 4.28, 17.217], [-3.687, 3.619, 17.223], [-1.005, 2.932, 17.224], [1.012, 4.96, 17.239], [-9.24, 9.173, 19.326], [-6.567, 8.504, 19.377], [-7.233, 11.19, 19.339], [-8.562, 6.51, 19.328], [-5.903, 5.835, 19.332], [-3.212, 5.158, 19.329], [-0.556, 4.496, 19.312], [-3.882, 7.848, 19.327], [-1.22, 7.169, 19.35], [-2.547, 2.502, 19.325], [0.124, 1.815, 19.334], [2.135, 3.828, 19.368], [1.678, 2.28, 21.442], [-7.725, 9.65, 21.467], [-0.34, 0.278, 21.468], [-9.686, 7.642, 21.46], [-7.044, 6.946, 21.456], [-4.351, 6.296, 21.438], [-1.666, 5.625, 21.431], [-4.99, 8.983, 21.457], [-6.347, 4.285, 21.446], [-3.689, 3.611, 21.452], [-0.998, 2.962, 21.45], [0.997, 4.959, 21.425], [-9.265, 9.146, 23.595], [-6.575, 8.51, 23.506], [-7.206, 11.192, 23.545], [-8.571, 6.502, 23.566], [-5.886, 5.851, 23.526], [-3.232, 5.185, 23.504], [-0.539, 4.496, 23.534], [-3.873, 7.817, 23.538], [-1.242, 7.164, 23.578], [-2.522, 2.496, 23.519], [0.141, 1.883, 23.541], [2.09, 3.827, 23.572]]}}], "notes_on_the_results": {"notes": ["in cells 1, 2 and 3 the two interfaces together are rich in the semiconductor's anions, as the search could choose among a face's endings and add atoms; a real contact with fewer to draw on could have another barrier", "the search could add or remove atoms at the chemical potentials given, as if from a reservoir, and the interface energy includes what that gained; had the two crystals been their only source, with pure elements left over or the alloy's proportions shifted, the same cells would give 1.05 J/m², or less if those elements reacted in turn", "along (001) this ordered alloy is a stack of pure planes, and the search tried only three of each face's four endings, so which parent compound's layer meets the contact, and a surplus of up to a plane, may come from that limit or from only a slight preference"]}, "run_times": ["structure search with the learned potential PET-MAD, 5 runs (98 to 211 atoms): 490 to 1,516 s each on 16 vCPUs (AMD EPYC).", "r²SCAN relaxation in our DFT code, 3 runs (98 to 206 atoms): 175 to 467 s each on 16 vCPUs (AMD EPYC).", "r²SCAN single point in our DFT code (98 atoms): 346 s on 16 vCPUs (AMD EPYC).", "r²SCAN single point in our DFT code (206 atoms): 198 s on 60 vCPUs (Intel Xeon).", "r²SCAN single point in our DFT code (180 atoms): 253 s on 16 vCPUs (AMD EPYC)."]}